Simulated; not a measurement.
{"series": "A free film of a compound in the phase monoclinic (P2₁/c) with (111) faces, 5 layers of cations thick, at its crystal's own lattice, with 2 × (O replaced by 2 F) on each face of the cell", "what_changes": "the compound", "about": "These values are gathered from the members' own records, and the series may have further members that aren't given here. A pair of members is compared in the methods that have both. The methods disagree on it if two put it in opposite orders, each by more than any stated margin, and it's otherwise too close to tell if one is within that margin. Signs are counted likewise. A percentage is null where the mean size is within the margin. Agreement between methods doesn't show that they're right.", "quantities": [{"quantity": "the mean surface energy of its two faces, against free HF and H2O at 0 K, in J/m²", "methods_and_checks": ["Single points, in VASP unless another code is named, on r²SCAN+rVV10 structures that the learned potential PET-MAD searched, at 0 K with static nuclei. One-shot HSE06 is HSE06's energy and levels on r²SCAN+rVV10's orbitals, without self-consistency. It hasn't been checked against measurements. A search with twice the effort, from another seed, found a lower form, by over 0.02 J/m², in 3 of 34 films with an ending or moved ions that keep their phase. The largest gain was 0.09 J/m², or 8% of their mean surface energy. The records give the forms so found, but a film with no such start may have missed as much."], "members": [{"member": "HfO2", "r²SCAN+rVV10": 0.226, "r²SCAN": 0.033, "PBEsol": 0.102, "LDA": 0.17, "one-shot HSE06": 0.036}, {"member": "ZrO2", "r²SCAN+rVV10": 0.118, "r²SCAN": -0.057, "PBEsol": 0.019, "LDA": 0.083, "one-shot HSE06": -0.042}, {"member": "Hf0.5Zr0.5O2", "r²SCAN+rVV10": 0.169, "r²SCAN": -0.014, "PBEsol": 0.059, "LDA": 0.123, "one-shot HSE06": -0.004}], "agreement": {"margin": 0.02, "all methods": {"on_each_member's_sign": {"agree": 1, "disagree": 1, "too_close_to_tell": 1}, "on_each_pair's_order": {"agree": 3, "disagree": 0}}, "r²SCAN against r²SCAN+rVV10": {"on_each_member's_sign": {"agree": 1, "disagree": 1, "too_close_to_tell": 1}, "on_each_pair's_order": {"agree": 3, "disagree": 0}, "mean_difference": -0.184, "mean_absolute_difference_as_percent_of_the_mean_size": 107.4, "mean_absolute_difference_in_changes_between_members_as_percent_of_their_mean_size": 16.7}, "PBEsol against r²SCAN+rVV10": {"on_each_member's_sign": {"agree": 2, "disagree": 0, "too_close_to_tell": 1}, "on_each_pair's_order": {"agree": 3, "disagree": 0}, "mean_difference": -0.111, "mean_absolute_difference_as_percent_of_the_mean_size": 64.9, "mean_absolute_difference_in_changes_between_members_as_percent_of_their_mean_size": 23.1}, "LDA against r²SCAN+rVV10": {"on_each_member's_sign": {"agree": 3, "disagree": 0}, "on_each_pair's_order": {"agree": 3, "disagree": 0}, "mean_difference": -0.0457, "mean_absolute_difference_as_percent_of_the_mean_size": 26.7, "mean_absolute_difference_in_changes_between_members_as_percent_of_their_mean_size": 19.4}, "one-shot HSE06 against r²SCAN+rVV10": {"on_each_member's_sign": {"agree": 1, "disagree": 1, "too_close_to_tell": 1}, "on_each_pair's_order": {"agree": 3, "disagree": 0}, "mean_difference": -0.174, "mean_absolute_difference_as_percent_of_the_mean_size": 101.9, "mean_absolute_difference_in_changes_between_members_as_percent_of_their_mean_size": 27.8}}}, {"quantity": "the film's energy over the compound's usual crystal, against free HF and H2O at 0 K, in meV per cation", "methods_and_checks": ["Single points, in VASP unless another code is named, on r²SCAN+rVV10 structures that the learned potential PET-MAD searched, at 0 K with static nuclei. One-shot HSE06 is HSE06's energy and levels on r²SCAN+rVV10's orbitals, without self-consistency. It hasn't been checked against measurements. A search with twice the effort, from another seed, found a lower form, by over 0.02 J/m², in 3 of 34 films with an ending or moved ions that keep their phase. The largest gain was 0.09 J/m², or 8% of their mean surface energy. The records give the forms so found, but a film with no such start may have missed as much."], "members": [{"member": "HfO2", "r²SCAN+rVV10": 68.4, "r²SCAN": 10.1, "PBEsol": 30.8, "LDA": 51.4, "one-shot HSE06": 11.0}, {"member": "ZrO2", "r²SCAN+rVV10": 36.4, "r²SCAN": -17.7, "PBEsol": 5.9, "LDA": 25.5, "one-shot HSE06": -13.1}, {"member": "Hf0.5Zr0.5O2", "r²SCAN+rVV10": 51.6, "r²SCAN": -4.4, "PBEsol": 17.9, "LDA": 37.6, "one-shot HSE06": -1.2}], "agreement": {"margin": 3.0, "all methods": {"on_each_member's_sign": {"agree": 1, "disagree": 2}, "on_each_pair's_order": {"agree": 3, "disagree": 0}}, "r²SCAN against r²SCAN+rVV10": {"on_each_member's_sign": {"agree": 1, "disagree": 2}, "on_each_pair's_order": {"agree": 3, "disagree": 0}, "mean_difference": -56.1, "mean_absolute_difference_as_percent_of_the_mean_size": 107.7, "mean_absolute_difference_in_changes_between_members_as_percent_of_their_mean_size": 13.1}, "PBEsol against r²SCAN+rVV10": {"on_each_member's_sign": {"agree": 3, "disagree": 0}, "on_each_pair's_order": {"agree": 3, "disagree": 0}, "mean_difference": -33.9, "mean_absolute_difference_as_percent_of_the_mean_size": 65.1, "mean_absolute_difference_in_changes_between_members_as_percent_of_their_mean_size": 22.2}, "LDA against r²SCAN+rVV10": {"on_each_member's_sign": {"agree": 3, "disagree": 0}, "on_each_pair's_order": {"agree": 3, "disagree": 0}, "mean_difference": -14.0, "mean_absolute_difference_as_percent_of_the_mean_size": 26.8, "mean_absolute_difference_in_changes_between_members_as_percent_of_their_mean_size": 19.1}, "one-shot HSE06 against r²SCAN+rVV10": {"on_each_member's_sign": {"agree": 1, "disagree": 1, "too_close_to_tell": 1}, "on_each_pair's_order": {"agree": 3, "disagree": 0}, "mean_difference": -53.2, "mean_absolute_difference_as_percent_of_the_mean_size": 102.1, "mean_absolute_difference_in_changes_between_members_as_percent_of_their_mean_size": 24.7}}}, {"quantity": "the film's gap, in eV", "methods_and_checks": ["Single points, in VASP unless another code is named, on r²SCAN+rVV10 structures that the learned potential PET-MAD searched, at 0 K with static nuclei. One-shot HSE06 is HSE06's energy and levels on r²SCAN+rVV10's orbitals, without self-consistency. The crystals' ionisation energies in HSE06, one-shot or self-consistent, against 9 from photoemission on oxides and GaN: 7% off on average (our mark is 10%), and 3 are too large in size; the changes between them are 71% off (mark 50%), and 24 of 27 go the right way. This missed our marks. A search with twice the effort, from another seed, found a lower form, by over 0.02 J/m², in 3 of 34 films with an ending or moved ions that keep their phase. The largest gain was 0.09 J/m², or 8% of their mean surface energy. The records give the forms so found, but a film with no such start may have missed as much. One-shot gaps are wider than self-consistent ones by 10% in TiO2, 32% in CeO2, and within 5% of them in our other compounds that had both."], "members": [{"member": "HfO2", "r²SCAN+rVV10": 4.73, "one-shot HSE06": 5.95}, {"member": "ZrO2", "r²SCAN+rVV10": 4.31, "one-shot HSE06": 5.49}, {"member": "Hf0.5Zr0.5O2", "r²SCAN+rVV10": 4.41, "one-shot HSE06": 5.61}], "agreement": {"margin": 0.05, "one-shot HSE06 against r²SCAN+rVV10": {"on_each_member's_sign": {"agree": 3, "disagree": 0}, "on_each_pair's_order": {"agree": 3, "disagree": 0}, "mean_difference": 1.2, "mean_absolute_difference_as_percent_of_the_mean_size": 26.8, "mean_absolute_difference_in_changes_between_members_as_percent_of_their_mean_size": 9.5}}}, {"quantity": "the crystal's ionisation energy through the film's faces, as their mean, in eV", "methods_and_checks": ["Single points, in VASP unless another code is named, on r²SCAN+rVV10 structures that the learned potential PET-MAD searched, at 0 K with static nuclei. One-shot HSE06 is HSE06's energy and levels on r²SCAN+rVV10's orbitals, without self-consistency. The crystals' ionisation energies in HSE06, one-shot or self-consistent, against 9 from photoemission on oxides and GaN: 7% off on average (our mark is 10%), and 3 are too large in size; the changes between them are 71% off (mark 50%), and 24 of 27 go the right way. This missed our marks. A search with twice the effort, from another seed, found a lower form, by over 0.02 J/m², in 3 of 34 films with an ending or moved ions that keep their phase. The largest gain was 0.09 J/m², or 8% of their mean surface energy. The records give the forms so found, but a film with no such start may have missed as much. One-shot gaps are wider than self-consistent ones by 10% in TiO2, 32% in CeO2, and within 5% of them in our other compounds that had both."], "members": [{"member": "HfO2", "r²SCAN+rVV10": 8.55, "one-shot HSE06": 9.28}, {"member": "ZrO2", "r²SCAN+rVV10": 8.46, "one-shot HSE06": 9.19}, {"member": "Hf0.5Zr0.5O2", "r²SCAN+rVV10": 8.49, "one-shot HSE06": 9.22}], "agreement": {"margin": 0.05, "one-shot HSE06 against r²SCAN+rVV10": {"on_each_member's_sign": {"agree": 3, "disagree": 0}, "on_each_pair's_order": {"agree": 2, "disagree": 0, "too_close_to_tell": 1}, "mean_difference": 0.73, "mean_absolute_difference_as_percent_of_the_mean_size": 8.6, "mean_absolute_difference_in_changes_between_members_as_percent_of_their_mean_size": 0.0}}}, {"quantity": "the energy of the change from the bare film, against free HF and H2O at 0 K, in eV for each (O replaced by 2 F)", "methods_and_checks": ["Single points, in VASP unless another code is named, on r²SCAN+rVV10 structures that the learned potential PET-MAD searched, at 0 K with static nuclei. One-shot HSE06 is HSE06's energy and levels on r²SCAN+rVV10's orbitals, without self-consistency. It hasn't been checked against measurements. A search with twice the effort, from another seed, found a lower form, by over 0.02 J/m², in 3 of 34 films with an ending or moved ions that keep their phase. The largest gain was 0.09 J/m², or 8% of their mean surface energy. The records give the forms so found, but a film with no such start may have missed as much."], "members": [{"member": "HfO2", "r²SCAN+rVV10": -2.281, "r²SCAN": -2.205, "PBEsol": -1.971, "LDA": -2.236, "one-shot HSE06": -1.993}, {"member": "ZrO2", "r²SCAN+rVV10": -2.23, "r²SCAN": -2.155, "PBEsol": -1.949, "LDA": -2.215, "one-shot HSE06": -1.981}, {"member": "Hf0.5Zr0.5O2", "r²SCAN+rVV10": -2.255, "r²SCAN": -2.178, "PBEsol": -1.958, "LDA": -2.225, "one-shot HSE06": -1.984}], "agreement": {"margin": 0.03, "all methods": {"on_each_member's_sign": {"agree": 3, "disagree": 0}, "on_each_pair's_order": {"agree": 0, "disagree": 0, "too_close_to_tell": 3}}, "r²SCAN against r²SCAN+rVV10": {"on_each_member's_sign": {"agree": 3, "disagree": 0}, "on_each_pair's_order": {"agree": 1, "disagree": 0, "too_close_to_tell": 2}, "mean_difference": 0.076, "mean_absolute_difference_as_percent_of_the_mean_size": 3.4, "mean_absolute_difference_in_changes_between_members_as_percent_of_their_mean_size": 3.9}, "PBEsol against r²SCAN+rVV10": {"on_each_member's_sign": {"agree": 3, "disagree": 0}, "on_each_pair's_order": {"agree": 0, "disagree": 0, "too_close_to_tell": 3}, "mean_difference": 0.296, "mean_absolute_difference_as_percent_of_the_mean_size": 13.1, "mean_absolute_difference_in_changes_between_members_as_percent_of_their_mean_size": 56.9}, "LDA against r²SCAN+rVV10": {"on_each_member's_sign": {"agree": 3, "disagree": 0}, "on_each_pair's_order": {"agree": 0, "disagree": 0, "too_close_to_tell": 3}, "mean_difference": 0.03, "mean_absolute_difference_as_percent_of_the_mean_size": 1.3, "mean_absolute_difference_in_changes_between_members_as_percent_of_their_mean_size": 58.8}, "one-shot HSE06 against r²SCAN+rVV10": {"on_each_member's_sign": {"agree": 3, "disagree": 0}, "on_each_pair's_order": {"agree": 0, "disagree": 0, "too_close_to_tell": 3}, "mean_difference": 0.269, "mean_absolute_difference_as_percent_of_the_mean_size": 11.9, "mean_absolute_difference_in_changes_between_members_as_percent_of_their_mean_size": 76.5}}}, {"quantity": "the mean surface stress, in N/m", "methods_and_checks": ["Single points, in VASP unless another code is named, on r²SCAN+rVV10 structures that the learned potential PET-MAD searched, at 0 K with static nuclei. One-shot HSE06 is HSE06's energy and levels on r²SCAN+rVV10's orbitals, without self-consistency. It hasn't been checked against measurements. A search with twice the effort, from another seed, found a lower form, by over 0.02 J/m², in 3 of 34 films with an ending or moved ions that keep their phase. The largest gain was 0.09 J/m², or 8% of their mean surface energy. The records give the forms so found, but a film with no such start may have missed as much."], "members": [{"member": "HfO2", "r²SCAN+rVV10": 1.95}, {"member": "ZrO2", "r²SCAN+rVV10": 1.64}, {"member": "Hf0.5Zr0.5O2", "r²SCAN+rVV10": 1.78}]}]}